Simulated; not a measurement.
{"formula": "SiO2", "space_group": "P2_1/c", "property": "phonon spectrum", "method": {"name": "harmonic phonons by finite displacements in r²SCAN", "program": "The DFT code for the forces and phonopy 4.13 for the dynamical matrices, with our own scripts for the force constants, their interpolation and the sums", "known_error": "In our tests of r²SCAN on insulators without moments, the highest optical frequency at Γ, without any longitudinal shift, was typically 1.3% from the measured one (91 crystals) and the entropy at 298 K 1.2% (62), with nine in ten within about 6 and 4%, but one soft polar mode was 30% too low. Those tests had phonopy's usual interpolation, and not this one, which hasn't been tested against measurement. It's least sure for the softest sound waves, which it can make too stiff or too soft, and so for the displacements, above all in layers, chains or molecules."}, "notes": ["The force constants are from frozen waves at 12 distinct wavevectors, on a superlattice that is at least 17 Å across.", "The LO–TO splitting is from Born charges and ε∞ found by perturbation theory with r²SCAN.", "The optical frequencies at Γ are without the shift of the longitudinal modes.", "The sums over the modes are given whether or not the crystal survives to each temperature, and leave out anharmonicity and thermal expansion.", "An instability between the calculated wavevectors could be missed, as could a weak one to a uniform strain.", "The Debye temperature is that of a Debye spectrum with the same mean frequency, and can lie far from the usual one, which rests on the sound waves.", "Wavevectors q are in the reciprocal axes of the conventional cell.", "The remaining notes are on the crystal's structure and ground state.", "The gap in r²SCAN is typically 20 to 30% too narrow, by our tests."], "caution": "The crystal's structure or ground state is in some doubt; see the notes after the results.", "values": {"has_imaginary_modes": false, "highest_frequency_cm-1": 1256, "optical_frequencies_at_gamma_cm-1": [37, 47, 50, 55, 56, 87, 112, 156, 166, 188, 194, 237, 252, 275, 282, 287, 298, 298, 301, 305, 317, 323, 354, 370, 377, 392, 395, 401, 402, 411, 420, 426, 432, 440, 465, 466, 476, 481, 495, 508, 610, 618, 721, 741, 777, 783, 786, 789, 791, 791, 792, 797, 815, 1077, 1077, 1083, 1086, 1087, 1087, 1095, 1096, 1096, 1142, 1186, 1192, 1197, 1197, 1212, 1215], "highest_longitudinal_frequency_at_gamma_cm-1": 1256, "frequencies_at_zone_boundary_cm-1": {"q = (1/2, 0, 0)": [26, 36, 89, 90, 93, 103, 128, 134, 140, 155, 159, 167, 174, 180, 188, 199, 213, 245, 251, 260, 321, 321, 334, 339, 345, 351, 364, 368, 378, 391, 405, 409, 418, 419, 424, 432, 450, 455, 459, 473, 526, 540, 545, 545, 697, 700, 722, 723, 780, 787, 790, 794, 803, 807, 816, 826, 1077, 1077, 1083, 1084, 1090, 1092, 1093, 1097, 1161, 1170, 1173, 1185, 1217, 1221, 1232, 1232], "q = (0, 1/2, 1/2)": [30, 30, 58, 58, 122, 122, 128, 128, 177, 177, 178, 178, 252, 252, 256, 256, 269, 269, 292, 292, 298, 298, 300, 300, 346, 346, 351, 351, 381, 381, 396, 396, 404, 404, 427, 427, 440, 440, 450, 450, 548, 548, 569, 569, 670, 670, 689, 689, 794, 794, 801, 801, 816, 816, 824, 824, 1083, 1083, 1083, 1083, 1092, 1092, 1095, 1095, 1186, 1186, 1189, 1189, 1206, 1206, 1215, 1215], "q = (0, 0, 1/2)": [30, 30, 47, 47, 85, 85, 122, 122, 152, 152, 155, 155, 171, 171, 202, 202, 239, 239, 277, 277, 311, 311, 336, 336, 343, 343, 362, 362, 388, 388, 407, 407, 415, 415, 444, 444, 454, 454, 464, 464, 519, 519, 548, 548, 680, 680, 750, 750, 786, 786, 788, 788, 799, 799, 818, 818, 1077, 1077, 1085, 1085, 1086, 1086, 1096, 1096, 1160, 1160, 1190, 1190, 1205, 1205, 1241, 1241], "q = (1/2, 1/2, 0)": [33, 33, 42, 42, 49, 49, 69, 69, 162, 162, 243, 243, 250, 250, 260, 260, 280, 280, 296, 296, 303, 303, 332, 332, 337, 337, 359, 359, 370, 370, 382, 382, 385, 385, 421, 421, 447, 447, 459, 459, 501, 501, 620, 620, 631, 631, 735, 735, 789, 789, 797, 797, 805, 805, 820, 820, 1083, 1083, 1084, 1084, 1090, 1090, 1097, 1097, 1186, 1186, 1198, 1198, 1200, 1200, 1211, 1211], "q = (1/2, 0, 1/2)": [35, 35, 44, 44, 57, 57, 120, 120, 138, 138, 159, 159, 199, 199, 214, 214, 251, 251, 266, 266, 299, 299, 331, 331, 349, 349, 353, 353, 391, 391, 416, 416, 421, 421, 425, 425, 449, 449, 474, 474, 516, 516, 556, 556, 672, 672, 762, 762, 781, 781, 791, 791, 796, 796, 818, 818, 1077, 1077, 1084, 1084, 1092, 1092, 1095, 1095, 1160, 1160, 1185, 1185, 1219, 1219, 1226, 1226], "q = (1/2, 1/2, 1/2)": [49, 49, 58, 58, 130, 130, 142, 142, 158, 158, 182, 182, 232, 232, 247, 247, 276, 276, 283, 283, 308, 308, 311, 311, 354, 354, 360, 360, 376, 376, 389, 389, 405, 405, 416, 416, 446, 446, 450, 450, 545, 545, 567, 567, 679, 679, 686, 686, 799, 799, 803, 803, 813, 813, 819, 819, 1082, 1082, 1084, 1084, 1090, 1090, 1096, 1096, 1191, 1191, 1192, 1192, 1205, 1205, 1208, 1208], "q = (0, 1/2, 0)": [77, 77, 110, 110, 131, 131, 152, 152, 166, 166, 182, 182, 200, 200, 215, 215, 257, 257, 300, 300, 311, 311, 334, 334, 349, 349, 364, 364, 382, 382, 386, 386, 395, 395, 428, 428, 438, 438, 463, 463, 525, 525, 610, 610, 620, 620, 707, 707, 782, 782, 813, 813, 819, 819, 827, 827, 1082, 1082, 1084, 1084, 1090, 1090, 1097, 1097, 1184, 1184, 1189, 1189, 1205, 1205, 1217, 1217]}, "dispersion_cm-1": {"(ζ, 0, 0)": {"ζ = 0": [0, 0, 0, 37, 47, 50, 55, 56, 87, 112, 156, 166, 188, 194, 237, 253, 275, 286, 287, 298, 298, 301, 305, 317, 327, 354, 370, 380, 392, 395, 401, 402, 411, 420, 426, 432, 440, 465, 469, 476, 495, 508, 531, 611, 618, 721, 741, 777, 783, 786, 789, 791, 792, 797, 807, 815, 1077, 1077, 1083, 1086, 1087, 1094, 1095, 1096, 1141, 1186, 1192, 1197, 1197, 1212, 1215, 1242], "ζ = 1/4*": [21, 32, 57, 70, 80, 80, 83, 94, 99, 131, 158, 178, 186, 186, 218, 218, 251, 259, 269, 271, 312, 318, 325, 335, 336, 351, 365, 379, 381, 387, 405, 412, 412, 419, 425, 435, 440, 460, 467, 473, 510, 524, 534, 570, 670, 708, 720, 763, 781, 788, 788, 793, 800, 805, 807, 821, 1077, 1077, 1083, 1085, 1088, 1094, 1094, 1096, 1148, 1177, 1185, 1188, 1208, 1219, 1222, 1239], "ζ = 1/2": [26, 36, 89, 90, 93, 103, 128, 134, 140, 155, 159, 167, 174, 180, 188, 199, 213, 245, 251, 260, 321, 321, 334, 339, 345, 351, 364, 368, 378, 391, 405, 409, 418, 419, 424, 432, 450, 455, 459, 473, 526, 540, 545, 545, 697, 700, 722, 723, 780, 787, 790, 794, 803, 807, 816, 826, 1077, 1077, 1083, 1084, 1090, 1092, 1093, 1097, 1161, 1170, 1173, 1185, 1217, 1221, 1232, 1232]}, "(0, ζ, 0)": {"ζ = 0": [0, 0, 0, 37, 47, 50, 55, 56, 87, 112, 156, 166, 189, 194, 237, 252, 275, 282, 287, 298, 298, 301, 305, 319, 323, 354, 370, 377, 392, 395, 401, 402, 411, 420, 426, 432, 465, 466, 470, 476, 481, 495, 553, 611, 618, 721, 741, 777, 783, 786, 790, 791, 791, 792, 797, 815, 1077, 1081, 1083, 1086, 1087, 1095, 1096, 1096, 1142, 1183, 1186, 1197, 1197, 1209, 1212, 1253], "ζ = 1/4": [50, 55, 64, 69, 76, 91, 100, 110, 152, 162, 180, 187, 214, 219, 231, 234, 243, 251, 272, 281, 302, 312, 320, 322, 340, 355, 360, 361, 388, 392, 398, 405, 408, 412, 419, 428, 456, 456, 457, 474, 508, 540, 569, 569, 646, 680, 686, 767, 781, 787, 796, 799, 805, 805, 816, 833, 1079, 1082, 1085, 1086, 1086, 1094, 1096, 1097, 1158, 1187, 1187, 1196, 1199, 1206, 1210, 1243], "ζ = 1/2": [77, 77, 110, 110, 131, 131, 152, 152, 166, 166, 182, 182, 200, 200, 215, 215, 257, 257, 300, 300, 311, 311, 334, 334, 349, 349, 364, 364, 382, 382, 386, 386, 395, 395, 428, 428, 438, 438, 463, 463, 525, 525, 610, 610, 620, 620, 707, 707, 782, 782, 813, 813, 819, 819, 827, 827, 1082, 1082, 1084, 1084, 1090, 1090, 1097, 1097, 1184, 1184, 1189, 1189, 1205, 1205, 1217, 1217]}, "(0, 0, ζ)": {"ζ = 0": [0, 0, 0, 37, 47, 50, 55, 56, 87, 112, 156, 166, 188, 194, 237, 252, 275, 283, 287, 298, 298, 301, 305, 317, 327, 354, 370, 384, 392, 395, 401, 402, 411, 420, 426, 432, 440, 465, 468, 476, 495, 508, 532, 616, 618, 721, 741, 777, 786, 787, 789, 791, 792, 794, 799, 815, 1077, 1077, 1083, 1086, 1087, 1087, 1095, 1096, 1139, 1186, 1192, 1195, 1197, 1212, 1215, 1256], "ζ = 1/4*": [27, 27, 34, 49, 64, 70, 86, 94, 94, 121, 165, 172, 187, 202, 208, 226, 238, 271, 278, 285, 302, 315, 325, 334, 336, 349, 364, 368, 388, 394, 404, 412, 412, 415, 432, 438, 447, 460, 468, 470, 504, 519, 529, 585, 647, 714, 734, 771, 784, 786, 788, 791, 797, 798, 808, 817, 1077, 1077, 1083, 1086, 1086, 1087, 1096, 1096, 1145, 1177, 1192, 1192, 1196, 1211, 1226, 1251], "ζ = 1/2": [30, 30, 47, 47, 85, 85, 122, 122, 152, 152, 155, 155, 171, 171, 202, 202, 239, 239, 277, 277, 311, 311, 336, 336, 343, 343, 362, 362, 388, 388, 407, 407, 415, 415, 444, 444, 454, 454, 464, 464, 519, 519, 548, 548, 680, 680, 750, 750, 786, 786, 788, 788, 799, 799, 818, 818, 1077, 1077, 1085, 1085, 1086, 1086, 1096, 1096, 1160, 1160, 1190, 1190, 1205, 1205, 1241, 1241]}}, "density_of_states": {"bin_width_cm-1": 100, "percent_of_modes": [8, 10, 11, 15, 12, 5, 3, 7, 6, 0, 11, 6, 5]}, "mean_frequency_cm-1": 565, "mean_frequency_by_element_cm-1": {"Si": 612, "O": 542}, "debye_temperature_of_the_mean_frequency_K": 1084, "widest_gap_cm-1": 242, "branch_groups": [{"branches": 56, "range_cm-1": [0, 835], "kinetic_energy_percent": {"O": 63, "Si": 37}}, {"branches": 8, "range_cm-1": [1077, 1099], "kinetic_energy_percent": {"O": 77, "Si": 23}}, {"branches": 8, "range_cm-1": [1139, 1256], "kinetic_energy_percent": {"O": 80, "Si": 20}}], "zero_point_energy_meV_per_atom": 105.1, "vibrational_free_energy_meV_per_atom": {"50 K": 105, "100 K": 104, "200 K": 97, "298 K": 84, "600 K": 18, "1000 K": -119}, "vibrational_entropy_J_per_K_mol_atoms": {"50 K": 1.3, "100 K": 3.9, "200 K": 9.4, "298 K": 14.5, "600 K": 27.0, "1000 K": 38.3}, "isochoric_heat_capacity_J_per_K_mol_atoms": {"50 K": 2.3, "100 K": 5.4, "200 K": 10.9, "298 K": 14.7, "600 K": 20.7, "1000 K": 23.2}, "isochoric_specific_heat_at_298_K_J_per_g_K": 0.734, "mean_on_site_force_constant_N_per_m": {"Si": 796, "O": 421}, "rms_displacement_along_one_axis_at_298_K_Å": {"Si": 0.092, "O": 0.133}, "rms_displacement_along_one_axis_at_0_K_Å": {"Si": 0.044, "O": 0.064}, "rms_displacement_by_axis_at_298_K_Å": {"Si": {"a": 0.089, "b": 0.094, "c": 0.092}, "O": {"a": 0.121, "b": 0.142, "c": 0.131}}}, "measured": ["Measured on SiO2 (α-quartz, P3121): Debye temperature 558 K (low-temperature limit).", "Measured on SiO2 (quartz, P3121): Debye temperature 570 K (298 K, from elastic constants, from room-temperature elastic constants).", "Measured on SiO2 (quartz, P3121): Debye temperature 586 K (single crystal).", "Measured on SiO2 (amorphous, fused silica): heat capacity 43.8 J/(mol K) (293 K).", "Measured on SiO2 (low quartz, P3121): heat capacity 44.7 J/(mol K) (298 K).", "Measured on SiO2 (quartz, P3121): heat capacity 44.4 J/(mol K) (300 K, constant stress).", "Measured on SiO2 (P42/mnm): highest zone-centre phonon 966.2 cm⁻¹ (Raman).", "Measured on SiO2 (rutile (stishovite), P42/mnm): highest zone-centre phonon 967 cm⁻¹ (Raman scattering).", "Measured on SiO2 (quartz, P3121): standard entropy 41 J/(mol K) (298 K).", "Measured on SiO2 (quartz, P3121): standard entropy 41.84 J/(mol K), or 13.95 J/(K·mol of atoms) (298.15 K).", "Measured on SiO2 (γ-tridymite): standard entropy 10.4 cal/(mol K), or 14.5 J/(K·mol of atoms) (298 K, low-temperature form, below 390 K)."], "structure": {"cell": {"a": 8.524, "b": 4.939, "c": 9.796, "beta": 124.09}, "sites": [["Si", "4e", 0.1241, 0.107, 0.2876], ["Si", "4e", 0.374, 0.2414, 0.6628], ["O", "4e", 0.057, 0.7041, 0.768], ["O", "4e", 0.1988, 0.1602, 0.1708], ["O", "4e", 0.2959, 0.164, 0.4754], ["O", "4e", 0.4723, 0.5197, 0.2796]], "relaxed_in": "r²SCAN", "starting_structure": "a calculated one from the Materials Project"}, "ground_state": {"method": "r²SCAN", "program": "dft", "energy_above_hull_meV_per_atom": 8, "magnetic_order": "none"}, "notes_on_the_results": {"notes": ["For the interpolation, each force constant, apart from the dipoles' part, which is summed by Ewald's method, is shared among its pair's periodic images, with weights that fall as the seventh power of their distance, and the shares are then adjusted to meet Born and Huang's conditions of rotational invariance and zero stress. That leaves the modes at the superlattice's own wavevectors as they were calculated.", "The zone's boundary is listed only where a wave doubles the cell. The softest mode there has 74% of its kinetic energy on O and 26% on Si. O moves furthest.", "The dispersion's lines are in the reciprocal axes of the conventional cell, and run from Γ up to the wave that doubles the primitive cell. A point with * is interpolated, which is least sure for the lowest branches, and can make a real mode imaginary, or an imaginary one real. At ζ = 0 the longitudinal modes have their shift for that direction.", "The remaining notes are on the crystal's structure and ground state.", "The crystal lies 8 meV per atom above another structure of this formula, a measured one (COD 9005017) in space group P3_221."]}, "run_times": {"this_property": ["r²SCAN single point (24 atoms, 64 k-points): 21 s on 4 vCPUs (AMD EPYC).", "r²SCAN single point, 163 runs: from 7 s (24 atoms, 64 k-points) to 44 s (48 atoms, 32 k-points) on 16 vCPUs, summing to 56 min.", "r²SCAN single point, 73 runs (96 atoms, 16 k-points): 24 s to 1.9 min each on 16 vCPUs, summing to 42 min.", "r²SCAN DFPT permittivity and Born charges with their ground state (24 atoms, 32 k-points, further k-points of its own for the field's response): 19 s on 16 vCPUs (AMD EPYC).", "phonopy, phonon spectrum and thermal properties from given force constants (24 atoms): 25 s on 4 vCPUs (Intel Xeon).", "phonopy, phonon spectrum and thermal properties from given force constants (24 atoms): 40 s on 1 vCPU (Intel Xeon).", "phonopy, phonon density of states from given force constants (24 atoms): 11 s on 1 vCPU (Intel Xeon).", "phonopy, phonon dispersion from given force constants (24 atoms): 1 s on 1 vCPU (Intel Xeon).", "Together these used 26 vCPU-hours."]}}